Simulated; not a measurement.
{"formula": "LiAmSe2", "space_group": "R-3m", "property": "relaxed structure and formation energy", "method": {"name": "r²SCAN", "program": "dft", "known_error": "On compounds of Pa to Cm in our tests, with or without rVV10, it missed over 50 measured formation enthalpies by 0.07 to 0.08 eV per atom and 147 volumes by 2.2% on average."}, "notes": ["DFT took every step of the relaxation. No distortion of lower symmetry was looked for, except any that an order of spins or orbitals brings, so the crystal may be unstable against one.", "The values with spin–orbit coupling rest on a further run, with no atom moved and the spins started along c. All the others leave it out. With Pa to Cm we haven't tested the coupling's effect on the formation energy against measurement, and it can differ much between functionals and between programs.", "The hull is built from a list of measured and predicted phases of these elements, in the same method. Most of those were relaxed by a learned potential and then loosely by DFT, which in a few left the potential's cell as it was.", "In our tests the cohesive energies of Th to Cm missed by up to 1 eV per atom.", "The density takes Am's mass number as 243.", "The states at the Fermi level are averaged over about 0.1 eV.", "Nearly all the compounds of Am from which the hull is built are copies of like elements' compounds, so a missing competing phase is likelier than usual.", "A partly filled 5f shell has several states in r²SCAN, and a calculation can end in one that is up to 0.1 eV per atom above the lowest, with another gap and another ranking of the magnetic orders. In our tests against measurement, r²SCAN bound trivalent americium too weakly, by about 0.8 eV for each Am atom, and tetravalent by 0.4. So it can make americium divalent where it really isn't.", "The moments on americium are the spins alone, without the orbital moment. In trivalent americium, the usual kind, the orbital moment cancels the spin, so americium may really have no moment.", "Americium has no stable isotope, so this crystal is radioactive.", "r²SCAN puts the filled 5f levels of americium too high and the empty ones too low, which can close a gap, and then makes its magnetic order unreliable.", "r²SCAN can give a metal moments that are too large, or that the real one lacks, and can choose the wrong order."], "structure": {"cell": {"a": 4.18, "c": 19.181}, "sites": [["Li", "3a", 0, 0, 0], ["Am", "3b", 0, 0, 0.5], ["Se", "6c", 0, 0, 0.2515]], "relaxed_in": "r²SCAN", "before_relaxation": {"source": "a guess, made by putting other elements into another crystal's structure, with its cell estimated from like compounds, by learned potentials and a fit to DFT's volumes", "space_group": "R-3m", "cell": {"a": 4.158, "c": 19.349}, "sites": [["Li", "3a", 0, 0, 0], ["Am", "3b", 0, 0, 0.5], ["Se", "6c", 0, 0, 0.252]]}}, "values": {"formation_energy_eV_per_atom": -1.676, "energy_above_hull_meV_per_atom": 14, "cohesive_energy_eV_per_atom": 3.91, "band_gap_eV": 0.0, "states_at_fermi_level_per_eV_per_atom": 0.64, "unenhanced_sommerfeld_coefficient_mJ_per_K2_per_mol_of_atoms": 1.52, "density_g_per_cm3": 7.0, "volume_Å3_per_atom": 24.18, "magnetic_order": "ferromagnetic", "kind_of_order_is_decided_in_this_method": true, "net_moment_μB_per_formula_unit": 6.0, "formation_energy_with_spin_orbit_eV_per_atom": -1.714, "band_gap_with_spin_orbit_eV": 0.0, "states_at_fermi_level_with_spin_orbit_per_eV_per_atom": 0.6, "dimensions_of_bonding": 3, "is_polar": false, "nearest_neighbours_Å": {"Li–Se": 2.88, "Am–Se": 2.91}, "neighbours": {"Li": "6 Se at 2.88 Å [LiSe₆ octahedron, angles 87 to 93°]", "Am": "6 Se at 2.91 Å [AmSe₆ octahedron]", "Se": "3 Li at 2.88 Å and 3 Am at 2.91 Å"}, "lowest_mixture_of_other_formulas": [{"formula": "Am3Se4", "space_group": "I-43d", "share_of_atoms": 0.438, "formation_energy_eV_per_atom": -1.972, "structure_is_by_analogy": true}, {"formula": "Li2Se", "space_group": "Fm-3m", "share_of_atoms": 0.375, "formation_energy_eV_per_atom": -1.429, "structure_is_from": "the Materials Project"}, {"formula": "AmSe2", "space_group": "P2_1/c", "share_of_atoms": 0.188, "formation_energy_eV_per_atom": -1.554, "structure_is_by_analogy": true}], "energy_above_that_mixture_meV_per_atom": 14}, "notes_on_the_results": {"notes": ["Through its 6 Se, Li shares edges with 6 Li and 6 Am, and corners with 6 Am. Through its 6 Se, Am shares edges with 6 Li and 6 Am, and corners with 6 Li.", "The formation energy is relative to bcc Li, distorted double hcp Am (antiferromagnetic in r²SCAN, unlike the real metal) and trigonal Se.", "Another structure of this formula, one built by analogy with a form of LiSmSe₂, in space group I4_1/amd, lies 14 meV per atom above the crystal.", "The relaxed crystal is itself among the listed phases, one built by analogy with a form of LiPuSe₂."]}, "run_times": {"relaxation_and_ground_state": ["r²SCAN single point, 9 runs (spin-polarised): from 5 s (4 atoms, 196 k-points, light settings) to 14 s (4 atoms, 784 k-points, light settings) on 4 vCPUs, summing to 80 s.", "r²SCAN single point, 9 runs (spin-polarised): from 9 s (8 atoms, 128 k-points, light settings) to 78 s (16 atoms, 676 k-points) on 16 vCPUs, summing to 4.3 min.", "r²SCAN relaxation (4 atoms, 450 k-points, spin-polarised, 5 steps): 31 s on 4 vCPUs (AMD EPYC).", "r²SCAN relaxation, 2 runs (4 atoms, spin-polarised): 43 s (2,560 k-points, 4 steps) and 68 s (2,704 k-points, 5 steps) on 16 vCPUs (AMD EPYC).", "r²SCAN single point with band energies, 3 runs (4 atoms, 2,704 k-points, spin-polarised): from 30 s (bands at 15 k-points) to 56 s (bands at 213 k-points) on 16 vCPUs (Intel Xeon), summing to 2.0 min.", "r²SCAN single point with density of states (4 atoms, 1,372 k-points, spin-polarised): 16 s on 16 vCPUs (Intel Xeon).", "r²SCAN+SOC single point with density of states (4 atoms, 1,372 k-points): 78 s on 16 vCPUs (Intel Xeon).", "Together these used 2.7 vCPU-hours."]}}